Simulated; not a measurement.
{"formula": "Cu2NiO4", "space_group": "Fdd2", "property": "Bader charges", "method": {"name": "r²SCAN+U (U = 3 eV on Cu and 2.4 eV on Ni), with Bader's analysis of the density", "program": "our DFT code", "known_error": "In our tests on over 100 crystals, our DFT code's and VASP's mean charges of an element differed by 0.01 e in the median, and by about 0.3 e at most, in perchlorates, where our DFT code's match a calculation with all the electrons."}, "notes": ["Sites are numbered by element in the order of the structure's list, and are given only where an element's atoms differ by 0.05 e or more.", "A Bader charge is not an oxidation state: in a salt it's usually smaller, and in an alloy it also counts how the atoms share the space.", "Our own script averages the atoms' charges, and gives any maximum of the density on a bond between two like atoms of a non-metal or metalloid to those atoms.", "The remaining notes are on the crystal's structure and ground state.", "In our tests on oxides of divalent Mn or Ni, the gap in r²SCAN with a U was mostly too narrow, by up to 1.8 eV.", "r²SCAN+U can choose the wrong magnetic order, or give one to a crystal that really has none.", "With a U, an order of the d orbitals can distort a crystal far more than it really does."], "structure": {"cell": {"a": 8.189, "b": 10.586, "c": 6.598}, "sites": [["Cu", "16b", 0.093, 0.1166, 0], ["Ni", "8a", 0, 0, 0.4476], ["O", "16b", 0.0679, 0.1235, 0.7214], ["O", "16b", 0.1211, 0.1244, 0.2718]], "relaxed_in": "r²SCAN+U (U = 3 eV on Cu and 2.4 eV on Ni)", "starting_structure": "a calculated one from the Alexandria database"}, "values": {"mean_charges_e": {"Cu": 1.27, "Ni": 1.4, "O": -0.98}, "charges_of_unlike_sites_e": {"O1": -1.01, "O2": -0.95}, "mean_basin_volumes_Å3": {"Cu": 8.7, "Ni": 9.1, "O": 11.3}}, "ground_state": {"method": "r²SCAN+U", "program": "our DFT code", "energy_above_hull_meV_per_atom": 126, "magnetic_order": "antiferromagnetic"}, "notes_on_the_results": {"notes": ["The remaining notes are on the crystal's structure and ground state.", "The crystal's relaxation began in space group I4_1/amd with 14 atoms in the primitive cell, and didn't keep that symmetry."]}, "run_times": {"this_property": ["Our DFT code, r²SCAN+U single point with Bader charges (28 atoms, 144 k-points, spin-polarised): 2.0 min on 16 vCPUs (AMD EPYC)."]}}